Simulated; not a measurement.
{"formula": "C9H9BN6O3", "space_group": "P6_3/m", "property": "Bader charges", "method": {"name": "r²SCAN+rVV10, with Bader's analysis of the density", "program": "our DFT code", "known_error": "In our tests on over 100 crystals, our DFT code's and VASP's mean charges of an element differed by 0.01 e in the median, and by about 0.3 e at most, in perchlorates, where our DFT code's match a calculation with all the electrons."}, "notes": ["Sites are numbered by element in the order of the structure's list, and are given only where an element's atoms differ by 0.05 e or more.", "A Bader charge is not an oxidation state: in a salt it's usually smaller, and in an alloy it also counts how the atoms share the space.", "Our own script averages the atoms' charges, and gives any maximum of the density on a bond between two like atoms of a non-metal or metalloid to those atoms.", "The remaining notes are on the crystal's structure and ground state.", "A measured crystal that otherwise matches it is reported with a distortion to a lower symmetry, which the calculated one lacks.", "In a crystal of molecules, the gap in r²SCAN+rVV10 was typically 35 to 45% narrower than by G₀W₀ in our tests."], "values": {"mean_charges_e": {"C": 0.8, "H": 0.3, "B": 2.41, "O": -1.47, "N": -1.32}, "charges_of_unlike_sites_e": {"C1": 0.45, "C2": 0.32, "C3": 1.63, "H1": 0.21, "H2": 0.64, "H3": 0.07, "N1": -1.26, "N2": -1.38}, "mean_basin_volumes_Å3": {"C": 9.3, "H": 5.0, "B": 1.5, "O": 17.2, "N": 13.0}}, "structure": {"cell": {"a": 10.037, "c": 6.119}, "sites": [["C", "6h", 0.2988, 0.1072, 0.25], ["C", "6h", 0.367, 0.2636, 0.25], ["C", "6h", 0.5386, 0.1866, 0.25], ["H", "6h", 0.0191, 0.6757, 0.25], ["H", "6h", 0.1411, 0.4644, 0.25], ["H", "6h", 0.1776, 0.0234, 0.25], ["B", "2c", "1/3", "2/3", 0.25], ["O", "6h", 0.2543, 0.5094, 0.25], ["N", "6h", 0.4063, 0.0595, 0.25], ["N", "6h", 0.5233, 0.3151, 0.25]], "relaxed_in": "r²SCAN+rVV10", "starting_structure": "a measured one from the Crystallography Open Database"}, "ground_state": {"method": "r²SCAN+rVV10", "program": "our DFT code", "energy_above_hull_meV_per_atom": 195, "magnetic_order": "none"}, "notes_on_the_results": {"notes": ["The basins leave out 3% of the cell, where the density is under 0.001 electrons per bohr³.", "The remaining notes are on the crystal's structure and ground state.", "Its volume ends 5% smaller than in the measured structure from which it began. The calculation leaves out thermal and zero-point expansion.", "The crystal's relaxation began in space group P-3 with 56 atoms in the primitive cell, and ended within 0.03 Å of the higher symmetry of space group P6_3/m."]}, "run_times": {"this_property": ["Our DFT code, r²SCAN+rVV10 single point with Bader charges (56 atoms, 72 k-points): 41 s on 16 vCPUs (Intel Xeon)."]}}